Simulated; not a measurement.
{"formula": "Ba2Mg6Al3", "space_group": "P-62m", "property": "relaxed structure and formation energy", "method": {"name": "r²SCAN", "program": "dft", "known_error": "On alloys and other crystals with few anions or none in our tests, it missed measured formation enthalpies by 0.05 eV per atom and volumes by 1.5% on average. Its competing phases and elements may have used any of our builds. Put on one zero, their energies agreed within 0.13 meV per atom in nine of ten, but about one magnetic run in fifty ended in another state."}, "notes": ["A learned potential took the relaxation's first steps, and DFT finished it. No distortion of lower symmetry was looked for, except any that an order of spins or orbitals brings, so the crystal may be unstable against one.", "The hull is built from a list of measured and predicted phases of these elements, in the same method. Most of those were relaxed by a learned potential and then loosely by DFT, which in a few left the potential's cell as it was.", "The states at the Fermi level are averaged over about 0.1 eV.", "A label such as Mg1 counts that element's sites, in the structure's order.", "The formation energy is relative to bcc Ba, hcp Mg and fcc Al.", "Our list of phases has no other structure of this formula, so none was compared."], "structure": {"cell": {"a": 8.775, "c": 4.778}, "sites": [["Ba", "2c", "1/3", "2/3", 0], ["Mg", "3f", 0.2015, 0, 0], ["Mg", "3g", 0.715, 0, 0.5], ["Al", "3g", 0.3708, 0, 0.5]], "relaxed_in": "r²SCAN", "before_relaxation": {"source": "a calculated one from the Alexandria database", "space_group": "P-62m", "cell": {"a": 8.832, "c": 4.703}, "sites": [["Ba", "2c", "1/3", "2/3", 0], ["Mg", "3f", 0.1997, 0, 0], ["Mg", "3g", 0.7137, 0, 0.5], ["Al", "3g", 0.3752, 0, 0.5]]}}, "values": {"formation_energy_eV_per_atom": -0.056, "energy_above_hull_meV_per_atom": 99, "cohesive_energy_eV_per_atom": 2.34, "band_gap_eV": 0.0, "states_at_fermi_level_per_eV_per_atom": 0.67, "unenhanced_sommerfeld_coefficient_mJ_per_K2_per_mol_of_atoms": 1.58, "density_g_per_cm3": 2.61, "volume_Å3_per_atom": 28.96, "magnetic_order": "none", "dimensions_of_bonding": 3, "is_polar": false, "nearest_neighbours_Å": {"Mg–Al": 2.81, "Ba–Mg": 3.64}, "neighbours": {"Ba": "9 Mg (3 at 3.64 and 6 at 3.96 Å) and 6 Al at 3.66 Å", "Mg1": "2 Al at 2.81 Å, 6 Mg (2 at 3.06 and 4 at 3.27 Å) and 2 Ba at 3.64 Å", "Mg2": "3 Al (2 at 2.95 and 1 at 3.02 Å), 4 Mg at 3.27 Å and 4 Ba at 3.96 Å", "Al": "5 Mg (2 at 2.81, 2 at 2.95 and 1 at 3.02 Å) and 4 Ba at 3.66 Å"}, "lowest_mixture_of_other_formulas": [{"formula": "Ba2Mg17", "space_group": "R-3m", "share_of_atoms": 0.61, "formation_energy_eV_per_atom": -0.068, "structure_is_from": "the Materials Project"}, {"formula": "Ba21Al40", "space_group": "P31m", "share_of_atoms": 0.274, "formation_energy_eV_per_atom": -0.298, "structure_is_from": "the Materials Project"}, {"formula": "BaAl4", "space_group": "I4/mmm", "share_of_atoms": 0.116, "formation_energy_eV_per_atom": -0.28, "structure_is_from": "the Materials Project"}], "energy_above_that_mixture_meV_per_atom": 99}, "notes_on_the_results": {"notes": ["No lower state came from starting with parallel or opposed spins."]}, "run_times": {"relaxation_and_ground_state": ["The learned potential PET-MAD, first guess at the structure, which DFT may not use (11 atoms): 16 s on 4 vCPUs (AMD EPYC).", "r²SCAN single point, 6 runs (11 atoms): from 12 s (396 k-points) to 38 s (128 k-points, spin-polarised, light settings) on 4 vCPUs, summing to 2.3 min.", "r²SCAN single point, 4 runs (22 atoms, spin-polarised, light settings): from 9 s (4×4×4 k-mesh) to 20 s (64 k-points) on 16 vCPUs, summing to 56 s.", "r²SCAN relaxation, 2 runs (11 atoms): 11 s (200 k-points, 5 steps) and 19 s (396 k-points, 3 steps) on 16 vCPUs (Intel Xeon).", "r²SCAN single point with band energies (11 atoms, 200 k-points, bands at 88 k-points): 8 s on 16 vCPUs (AMD EPYC).", "Together these used 35 vCPU-minutes."]}}